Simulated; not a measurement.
{"formula": "Np2OF8", "space_group": "Immm", "property": "band gap", "method": {"name": "HSE06, without phonons or spin–orbit coupling", "program": "dft", "known_error": "We have no test on such magnets, and in our tests on four magnetic dioxides of actinides HSE06 missed the measured gap by 0.3 eV on average."}, "notes": ["Whether the gap is direct is judged in the zone of the magnetic cell, which is twice as large as the crystal's primitive cell and folds its bands.", "Spin–orbit coupling, which is left out, splits a partly filled f shell, and may change this gap markedly.", "The remaining notes are on the crystal's structure and ground state.", "A partly filled 5f shell has several states in r²SCAN, and a calculation can end in one that is up to 0.1 eV per atom above the lowest, with another gap and another ranking of the magnetic orders.", "The ground state's moments on neptunium are the spins alone, without the orbital moments that spin–orbit coupling brings. The real moments on neptunium, and their order, may be quite different, or they may vanish.", "r²SCAN puts the filled 5f levels of neptunium too high and the empty ones too low, so the real gap may be much wider than r²SCAN's, as it was by 1.5 to 2 eV in our tests of three dioxides.", "r²SCAN+rVV10 can choose the wrong magnetic order, or give one to a crystal that really has none."], "caution": "The crystal's structure or ground state is in some doubt; see the notes after the results.", "values": {"band_gap_eV": 3.57, "gap_type": "direct", "least_direct_gap_eV": 3.57, "band_gap_with_spin_orbit_eV": null}, "structure": {"cell": {"a": 4.432, "b": 7.643, "c": 11.267}, "sites": [["Np", "4i", 0, 0, 0.1805], ["O", "2a", 0, 0, 0], ["F", "4i", 0, 0, 0.3566], ["F", "4j", 0.5, 0, 0.1482], ["F", "8l", 0, 0.2664, 0.175]], "relaxed_in": "r²SCAN+rVV10", "starting_structure": "a calculated one from the Alexandria database"}, "ground_state": {"method": "r²SCAN+rVV10", "program": "dft", "energy_above_hull_meV_per_atom": 127, "band_gap_eV": 1.31, "band_gap_with_spin_orbit_eV": 1.1, "magnetic_order": "antiferromagnetic"}, "notes_on_the_results": {"notes": ["HSE06 with spin–orbit coupling isn't set up here for magnets. The change that the coupling makes in r²SCAN+rVV10 would leave a gap of 3.37 eV, but what it does to this partly filled shell there needn't hold in HSE06.", "The remaining notes are on the crystal's structure and ground state.", "In its magnetic order, a distortion strains the crystal by up to 0.4% and shifts atoms by up to 0.07 Å, which is averaged out in the structure that is given."]}, "run_times": {"this_property": ["HSE06 single point with band energies, 2 runs (22 atoms, 25 k-points, bands at 5 k-points, spin-polarised): 7.5 to 9.9 min each on 16 vCPUs (Intel Xeon).", "PBEsol+U single point, 2 runs (22 atoms, 12 k-points, spin-polarised): 34 to 38 s each on 4 vCPUs.", "PBEsol+U single point (22 atoms, 12 k-points, spin-polarised): 41 s on 16 vCPUs (Intel Xeon).", "PBEsol+U search for the lowest filling of the orbitals (22 atoms, 12 k-points, spin-polarised, light settings): 5.0 min on 4 vCPUs (Intel Xeon).", "Together these used 5.2 vCPU-hours."]}}